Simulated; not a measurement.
{"formula": "TiCo3Ga2", "space_group": "P-3m1", "property": "altermagnetism and spin splitting", "method": {"name": "r²SCAN", "program": "dft", "known_error": "Its classing of a given order agreed with a second analysis for all 137 antiferromagnets in our tests, so it is as sure as the calculated order and structure."}, "notes": ["In the calculated order, spins are opposed in 1/3 of the Co2–Co2 pairs at 2.87 Å and in 1/3 of the Co1–Co2 pairs at 2.89 Å. An element's sites are numbered as they come in the structure. The real crystal's pattern can be another.", "The remaining notes are on the crystal's structure and ground state.", "r²SCAN puts the magnetic metals Cr, Fe and Co too low in energy beside many of their compounds, so one that has been made can seem unstable, most of all where that element is among its competing phases.", "r²SCAN can give a metal moments that are too large, or that the real one lacks, and can choose the wrong order."], "caution": "The crystal's structure or ground state is in some doubt; see the notes after the results.", "structure": {"cell": {"a": 4.092, "c": 10.011}, "sites": [["Ti", "2d", "1/3", "2/3", 0.1683], ["Co", "2c", 0, 0, 0.2526], ["Co", "2d", "1/3", "2/3", 0.4182], ["Co", "2d", "1/3", "2/3", 0.9165], ["Ga", "1a", 0, 0, 0], ["Ga", "1b", 0, 0, 0.5], ["Ga", "2d", "1/3", "2/3", 0.669]], "relaxed_in": "r²SCAN", "starting_structure": "a calculated one from the Alexandria database"}, "values": {"is_altermagnet": false, "largest_spin_moment_within_a_sphere_μB": 1.11}, "ground_state": {"method": "r²SCAN", "program": "dft", "energy_above_hull_meV_per_atom": 8, "magnetic_order": "antiferromagnetic"}, "notes_on_the_results": {"notes": ["It isn't an altermagnet, since a translation takes one spin's atoms to the other's, which makes the two spins' bands the same at every k-point. None of the orders that were searched is one.", "The remaining notes are on the crystal's structure and ground state.", "In its magnetic order, a distortion strains the crystal by up to 2.5% and shifts atoms by up to 0.02 Å, which is averaged out in the structure that is given."]}}